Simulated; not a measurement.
{"formula": "K3LaSb2Te6", "space_group": "C2/m", "property": "relaxed structure and formation energy", "method": {"name": "r²SCAN+rVV10", "program": "dft"}, "notes": ["A learned potential took the relaxation's first steps, and DFT finished it. No distortion of lower symmetry was looked for, except any that an order of spins or orbitals brings, so the crystal may be unstable against one.", "The values with spin–orbit coupling rest on a further run, with no atom moved. All the others leave it out.", "The hull is built from a list of measured and predicted phases of these elements, in the same method. Most of those were relaxed by a learned potential and then loosely by DFT, which in a few left the potential's cell as it was.", "A label such as K1 counts that element's sites, in the structure's order.", "The formation energy is relative to bcc K, double hcp La, rhombohedral Sb and trigonal Te.", "Our list of phases has no other structure of this formula, so none was compared.", "The gap in r²SCAN+rVV10 is typically 20 to 30% too narrow, by our tests.", "With spin–orbit coupling a gap in r²SCAN+rVV10 is usually too narrow, so it needn't be nearer the real one than the gap without."], "structure": {"cell": {"a": 7.869, "b": 13.634, "c": 8.537, "beta": 107.96}, "sites": [["K", "2a", 0, 0, 0], ["K", "4g", 0, 0.3365, 0], ["La", "2d", 0, 0.5, 0.5], ["Sb", "4h", 0, 0.1673, 0.5], ["Te", "4i", 0.2245, 0, 0.7119], ["Te", "8j", 0.2443, 0.3267, 0.7128]], "relaxed_in": "r²SCAN+rVV10", "before_relaxation": {"source": "a calculated one from the Alexandria database", "space_group": "C2/m", "cell": {"a": 7.95, "b": 13.775, "c": 8.671, "beta": 107.84}, "sites": [["K", "2a", 0, 0, 0], ["K", "4g", 0, 0.3347, 0], ["La", "2d", 0, 0.5, 0.5], ["Sb", "4h", 0, 0.167, 0.5], ["Te", "4i", 0.2244, 0, 0.7088], ["Te", "8j", 0.2424, 0.3272, 0.7087]]}}, "values": {"formation_energy_eV_per_atom": -0.978, "energy_above_hull_meV_per_atom": 10, "cohesive_energy_eV_per_atom": 3.28, "band_gap_eV": 1.8, "gap_is_direct": false, "least_direct_gap_eV": 1.93, "density_g_per_cm3": 4.82, "volume_Å3_per_atom": 36.3, "magnetic_order": "none", "formation_energy_with_spin_orbit_eV_per_atom": -0.97, "band_gap_with_spin_orbit_eV": 1.64, "least_direct_gap_with_spin_orbit_eV": 1.8, "dimensions_of_bonding": 3, "is_polar": false, "nearest_neighbours_Å": {"Sb–Te": 3.09, "La–Te": 3.22, "K–Te": 3.44}, "neighbours": {"K1": "6 Te (2 at 3.44 and 4 at 3.55 Å) [KTe₆ octahedron, angles 79 to 101°]", "K2": "6 Te (2 at 3.46, 2 at 3.53 and 2 at 3.55 Å) [KTe₆ octahedron, angles 79 to 102°]", "La": "6 Te (2 at 3.22 and 4 at 3.23 Å) [LaTe₆ octahedron, angles 86 to 94°]", "Sb": "6 Te (2 at 3.09 and 4 at 3.10 Å) [SbTe₆ octahedron, angles 85 to 92°]", "Te1": "2 Sb at 3.10 Å, 1 La at 3.22 Å and 3 K (1 at 3.44 and 2 at 3.53 Å)", "Te2": "2 Sb at 3.09 and 3.10 Å, 1 La at 3.23 Å and 3 K (1 at 3.46 and 2 at 3.55 Å)"}, "lowest_mixture_of_other_formulas": [{"formula": "KSbTe2", "space_group": "R-3m", "share_of_atoms": 0.667, "formation_energy_eV_per_atom": -0.611, "structure_is_by_analogy": true}, {"formula": "KLaTe2", "space_group": "R-3m", "share_of_atoms": 0.333, "formation_energy_eV_per_atom": -1.745, "structure_is_from": "the Materials Project"}], "energy_above_that_mixture_meV_per_atom": 10}, "notes_on_the_results": {"notes": ["Through its 6 Te, La shares edges with 6 Sb. Through its 6 Te, Sb shares edges with 3 La and 3 Sb. That count leaves out K.", "No moments survive from a start with parallel spins.", "The band gap is indirect, from the zone-boundary point k = (0, 1, 0) to the zone-boundary point k = (0, 0, 0.5). The least direct gap lies at the zone-boundary point k = (0, 0, 0.5). Here k is in the reciprocal axes of the conventional cell."], "on_the_method": {"known_error": "On compounds with a large volume per atom in our tests, it missed measured formation enthalpies by 0.06 eV per atom and volumes by 1.7% on average. Its competing phases and elements may have used any of our builds. Put on one zero, their energies agreed within 0.13 meV per atom in nine of ten, but about one magnetic run in fifty ended in another state."}}, "run_times": {"relaxation_and_ground_state": ["The learned potential PET-MAD, first guess at the structure, which DFT may not use (12 atoms): 12 s on 4 vCPUs (AMD EPYC).", "r²SCAN+rVV10 single point, 2 runs (12 atoms): 17 s (18 k-points) and 33 s (3×3×3 k-mesh, spin-polarised) on 4 vCPUs (Intel Xeon).", "r²SCAN+rVV10 relaxation, 2 runs (12 atoms): 13 s (3×3×3 k-mesh, 6 steps) and 17 s (100 k-points, 2 steps) on 16 vCPUs (Intel Xeon).", "r²SCAN+rVV10 single point with band energies, 2 runs (12 atoms, 3×3×3 k-mesh): 6 s (bands at 42 k-points) and 16 s (bands at 81 k-points) on 16 vCPUs.", "r²SCAN+rVV10+SOC single point with band energies, 2 runs (12 atoms, 18 k-points): 8 s (bands at 10 k-points) and 26 s (with a search for the band edges over many further k-points) on 16 vCPUs.", "Together these used 27 vCPU-minutes."]}}